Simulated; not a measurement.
{"property": "cleavage", "host": "TiSi", "host_structure": "FeB-type", "plane": "(1 1 0)", "series": ["The cleavage of FeB-type TiSi", "The cleavage of FeB-type crystals on (1 1 0)"], "definition": "The work of separation is the energy to part the crystal at a cut, per unit area, and so is the sum of the two new faces' energies. The rigid one moves the two sides apart with no atom relaxed, and the traction is its slope with the opening. The cut is the one with the lowest relaxed work that was found in the plane's own cell, and the lowest work also counts any wider cell that was searched. Griffith's toughness is the stress intensity at which a sharp mode-I crack on this plane releases the lowest work, by anisotropic elasticity in plane strain. It is given as a range over the directions of the crack's front. It leaves out lattice trapping and plastic flow, so a ductile metal's real toughness is far higher. The z axis is the plane's normal, so a slab's upper face is (1 1 0).", "method": "r²SCAN in VASP 6.6.1 (a patched build), on 40 atoms that are 15.9 Å thick, in a cell of 4.99 × 7.45 Å, with about 12.5 Å of vacuum once they're apart. The learned potential PET-MAD ranked 21 cuts of the plane's own cell, and searched the lowest for other forms, in 158 relaxations from shakes and bursts of heat. No wider cell was searched. r²SCAN then relaxed the starts that are listed, and every value and structure here is DFT's. No atom was added or removed, and a reconstruction of a longer period would be missed. Proposed forms in which a layer peels off were left out, since in a metastable crystal they begin another phase. So were clean faces on which the search's heat or hard shakes had put an atom on another element's site, or sunk one metal below another, which takes diffusion. The slab's middle, with 10 of its atoms, was held as in the crystal. The rest was relaxed on 15 k-points, and the energy is on 48 k-points, with Methfessel–Paxton smearing of 0.2 eV and, where its faces differ, a dipole correction. A relaxation had that only if the slab has a gap and its two vacuum levels differ by over 1 eV. The closed cell has the same points in the plane, and its cut was opened by lengthening its third vector, with fewer points along that as it opens, which can move the curve's tail by up to 3% of the work. All values are from plane waves to 600 eV and the PAW datasets Ti_sv_GW and Si. Stresses were corrected for the basis's Pulay stress. Moments, parallel on each face, were tried on any d elements among the atoms that lose bonds. A magnetic state is given if it's over 4 meV lower, so where moments are just setting in, a traction can be too high by a few per cent of the peak. PBEsol, RPBE and r²SCAN+rVV10 repeated the key energies, and the traction at r²SCAN's peak, as single points on its structures, strained to their own lattices, but for r²SCAN+rVV10, which is on r²SCAN's. The other functionals had the starting moments of r²SCAN's magnetic states, and tried no others. Bader's charges are from critic2. Neighbours are listed out to 3.02 Å, or to 1.22 times the nearest one's distance if that is more, and gaps are those on the k-mesh. There is no spin–orbit coupling, zero-point motion or temperature.", "known_errors": "The main method missed its check against published measurements, most of them taken from abstracts or at second hand: Griffith's toughness was off by 64% (1.3 MPa√m) at the median of 12 measured planes of metallic crystals, and too low in 9, as plastic flow adds to the real one, and the order was right in 60% of the pairs whose measurements differ by over 30%. The plane of lowest toughness was one that is seen to cleave most readily in 36 of 47 crystals. In a sample of planes, a finer k-mesh or a thicker slab moved the work by under 1%, but by 3% where a face reconstructs deeply. Single points in a second code, our DFT code, on the same structures gave most works within 2%, and all within about 4%. With dispersion a slab still attracts its images: twice the vacuum raised such functionals' works by up to 0.013 J/m², which is 3% of a layered crystal's. A harder search of the wider cells was then added wherever a wider form competes, except in metallic elements, but such a plane may have a still lower one. The traction is that of the cut of the lowest rigid work, and on the learned potential another cut's peak is over 10% lower in 4% of planes.", "rigid_work_of_separation_J_per_m2": {"r2SCAN": 4.28, "PBEsol": 4.64, "RPBE": 3.72, "r2SCAN+rVV10": 4.74}, "relaxed_work_of_separation_J_per_m2": {"r2SCAN": 3.83, "PBEsol": 4.22, "RPBE": 3.3, "r2SCAN+rVV10": 4.3}, "agreement_on_the_lowest_work": "The methods span 1 J/m², or 26% of their mean size.", "peak_traction_GPa": {"r2SCAN": 30.6, "PBEsol": 31.8, "RPBE": 27.3, "r2SCAN+rVV10": 31.6}, "agreement_on_the_traction": "The methods span 4.5 GPa, or 15% of their mean size.", "opening_at_the_peak_r2SCAN_ang": 0.52, "Griffith_toughness_r2SCAN_MPa_sqrt_m": [1.02, 1.05], "stiffness_along_the_normal_r2SCAN_GPa": 332, "cut": {"bonds_broken_in_the_cell": "2 Si–Si of 2.39 Å, 8 Ti–Si of 2.57 Å, 2 Ti–Si of 2.76 Å", "outermost_atoms": "1 Ti on both faces", "gap_between_its_atomic_planes_ang": 0.47, "bonds_broken_per_nm2": 32.3, "rigid_work_per_broken_bond_r2SCAN_eV": 0.83}, "perfect_crystal_r2SCAN": {"space_group": "Pnma (62)", "conventional_cell_to_which_the_indices_refer": {"a_ang": 6.508, "b_ang": 3.632, "c_ang": 4.989}, "atoms": [{"element": "Ti", "neighbours_ang": "1 Si at 2.562, 4 Si at 2.574, 1 Si at 2.715, 1 Si at 2.755", "bader_charge_e": 1.22}, {"element": "Si", "neighbours_ang": "2 Si at 2.389, 1 Ti at 2.562, 4 Ti at 2.574, 1 Ti at 2.715, 1 Ti at 2.755", "bader_charge_e": -1.22}]}, "rigid_opening_r2SCAN": {"columns": ["opening_ang", "energy_J_per_m2", "traction_GPa"], "rows": ["0 | 0.0 | 0.05", "0.15 | 0.141 | 17.2", "0.3 | 0.477 | 26.5", "0.45 | 0.909 | 30.3", "0.52 | 1.124 | 30.6", "0.6 | 1.369 | 30.2", "0.8 | 1.943 | 26.4", "1.05 | 2.527 | 20.0", "1.4 | 3.096 | 12.9", "1.9 | 3.583 | 7.24", "2.6 | 3.948 | 3.58", "3.6 | 4.174 | 1.18", "apart | 4.276 | –"]}, "starts_on_the_coarser_mesh_r2SCAN": [{"start": "the rigid cut", "work_J_per_m2": 3.83, "ended": "as the one given"}, {"start": "the rigid cut", "cut": {"bonds_broken_in_the_cell": "2 Si–Si of 2.39 Å, 8 Ti–Si of 2.57 Å, 2 Ti–Si of 2.76 Å", "outermost_atoms": "1 Si on both faces", "gap_between_its_atomic_planes_ang": 0.28}, "work_J_per_m2": 3.89}, {"start": "the rigid cut", "cut": {"bonds_broken_in_the_cell": "2 Si–Si of 2.39 Å, 1 Ti–Si of 2.56 Å, 8 Ti–Si of 2.57 Å, 1 Ti–Si of 2.72 Å, 1 Ti–Si of 2.76 Å", "outermost_atoms": "1 Ti on the upper face and 1 Si on the lower", "gap_between_its_atomic_planes_ang": 0.42}, "work_J_per_m2": 4.51}, {"start": "the potential's lowest", "cut": {"bonds_broken_in_the_cell": "2 Si–Si of 2.39 Å, 1 Ti–Si of 2.56 Å, 8 Ti–Si of 2.57 Å, 1 Ti–Si of 2.72 Å, 1 Ti–Si of 2.76 Å", "outermost_atoms": "1 Ti on the upper face and 1 Si on the lower", "gap_between_its_atomic_planes_ang": 0.42}, "work_J_per_m2": 4.27}, {"start": "a shake of the best", "work_J_per_m2": 3.83}], "relaxed_slab_r2SCAN": {"work_function_eV": 4.05, "outermost_atoms_of_either_face": [{"element": "Ti", "depth_ang": 0.0, "moved_outwards_ang": -0.28, "moved_sideways_ang": 0.14, "neighbours_ang": "2 Si at 2.467, 2 Si at 2.632, 1 Ti at 2.916", "bader_charge_e": 1.16}, {"element": "Si", "depth_ang": 0.06, "moved_outwards_ang": 0.08, "moved_sideways_ang": 0.18, "neighbours_ang": "1 Si at 2.372, 3 Ti at 2.629, 1 Ti at 2.691, 1 Ti at 2.719", "bader_charge_e": -1.13}, {"element": "Si", "depth_ang": 0.29, "moved_outwards_ang": 0.13, "moved_sideways_ang": 0.07, "neighbours_ang": "1 Si at 2.359, 1 Ti at 2.469, 1 Ti at 2.597, 1 Ti at 2.635, 1 Ti at 2.698, 1 Ti at 2.801", "bader_charge_e": -1.15}, {"element": "Ti", "depth_ang": 0.93, "moved_outwards_ang": -0.1, "moved_sideways_ang": 0.01, "neighbours_ang": "1 Si at 2.515, 1 Si at 2.581, 1 Si at 2.597, 1 Si at 2.625, 1 Si at 2.699, 1 Si at 2.801, 1 Ti at 3.057", "bader_charge_e": 1.24}, {"element": "Ti", "depth_ang": 1.36, "moved_outwards_ang": -0.05, "moved_sideways_ang": 0.06, "neighbours_ang": "2 Si at 2.542, 1 Si at 2.550, 1 Si at 2.635, 1 Si at 2.660, 1 Si at 2.691", "bader_charge_e": 1.24}], "structure": {"cell_ang": [[4.989, 0.0, 0.0], [0.0, 7.453, 0.0], [0.0, 0.0, 27.9]], "atoms_ang": ["Ti -3.039 -0.418 6.527", "Si -0.544 -1.255 6.588", "Si -3.237 2.026 6.820", "Ti -0.632 1.219 7.461", "Ti -4.371 -3.303 7.891", "Si -1.819 -4.029 8.084", "Si -4.318 -0.861 8.587", "Ti -1.883 -1.596 8.930", "Ti -3.138 1.278 9.411", "Si -0.733 0.531 9.879", "Si -3.188 3.738 10.106", "Ti -0.633 3.002 10.520", "Ti -4.352 -1.587 11.021", "Si -1.777 -2.332 11.421", "Si -4.262 0.901 11.710", "Ti -1.854 0.142 12.124", "Ti -3.135 3.027 12.593", "Si -0.722 2.277 13.012", "Si -3.216 5.504 13.291", "Ti -0.641 4.753 13.709", "Ti -4.348 0.186 14.179", "Si -1.773 -0.565 14.598", "Si -4.267 2.662 14.877", "Ti -1.854 1.912 15.295", "Ti -3.135 4.797 15.765", "Si -0.727 4.038 16.179", "Si -3.212 7.271 16.468", "Ti -0.637 6.526 16.868", "Ti -4.356 1.937 17.368", "Si -1.801 1.201 17.783", "Si -4.256 4.408 18.010", "Ti -1.851 3.661 18.478", "Ti -3.106 6.535 18.959", "Si -0.671 5.800 19.302", "Si -3.170 8.968 19.804", "Ti -0.618 8.242 19.998", "Ti -4.357 3.720 20.427", "Si -1.752 2.913 21.069", "Si -4.445 6.194 21.300", "Ti -1.949 5.357 21.362"]}}, "run_times": ["r²SCAN relaxation of the crystal, in VASP (8 atoms): 1,008 s on 32 vCPUs (AMD EPYC).", "a search of cuts and their faces on the learned potential PET-MAD (40 atoms): 334 s on 16 vCPUs (Intel Xeon).", "r²SCAN relaxation of a slab, in VASP, 4 runs (40 atoms): 1,866 to 4,372 s each on 32 vCPUs (AMD EPYC, Intel Xeon).", "r²SCAN trial of moments, in VASP, 2 runs (40 atoms): 2,070 to 2,538 s each on 32 vCPUs (AMD EPYC).", "r²SCAN relaxation of a slab, from a shake, in VASP (40 atoms): 1,518 s on 32 vCPUs (AMD EPYC).", "r²SCAN single point of a slab, in VASP, 5 runs (40 atoms): 654 to 8,843 s each on 32 vCPUs (AMD EPYC, Intel Xeon).", "r²SCAN single point of the closed cell, in VASP (40 atoms): 943 s on 32 vCPUs (AMD EPYC).", "r²SCAN single point of a partly opened cut, in VASP, 11 runs (40 atoms): 1,214 to 2,261 s each on 32 vCPUs (AMD EPYC, Intel Xeon).", "PBEsol relaxation of the crystal, in VASP (8 atoms): 126 s on 32 vCPUs (AMD EPYC).", "PBEsol single point of the closed cell, in VASP (40 atoms): 733 s on 32 vCPUs (AMD EPYC).", "PBEsol single point of a slab, in VASP, 2 runs (40 atoms): 1,294 to 1,312 s each on 32 vCPUs (AMD EPYC).", "PBEsol single point of a partly opened cut, in VASP (40 atoms): 1,515 s on 32 vCPUs (AMD EPYC).", "RPBE relaxation of the crystal, in VASP (8 atoms): 177 s on 32 vCPUs (AMD EPYC).", "RPBE single point of the closed cell, in VASP (40 atoms): 681 s on 32 vCPUs (Intel Xeon).", "RPBE single point of a slab, in VASP, 2 runs (40 atoms): 2,409 to 2,417 s each on 32 vCPUs (Intel Xeon).", "RPBE single point of a partly opened cut, in VASP (40 atoms): 1,187 s on 32 vCPUs (Intel Xeon).", "r²SCAN+rVV10 single point of the closed cell, in VASP (40 atoms): 730 s on 32 vCPUs (AMD EPYC).", "r²SCAN+rVV10 single point of a slab, in VASP, 2 runs (40 atoms): 2,214 to 2,651 s each on 32 vCPUs (AMD EPYC).", "r²SCAN+rVV10 single point of a partly opened cut, in VASP (40 atoms): 1,961 s on 32 vCPUs (AMD EPYC).", "r²SCAN phonons and stiffness of the unstrained crystal, in VASP (32 atoms): 6,782 s on 32 vCPUs (AMD EPYC)."]}